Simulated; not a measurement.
{"material": "amorphous SiO₂/largely crystalline HfO₂ with an oxide layer of 75% Al and 25% Pb", "family": "dipole layers between amorphous silica and largely crystalline hafnia", "design": {"dopant": "Pb", "codopant": "Al", "share": 75}, "added_cations_1e14_per_cm2": {"Al": 5.44, "Pb": 1.81}, "method": "Learned potentials made this structure. NEP89 quenched the two films, and PET-MAD relaxed them, and then, with every mass set to 25 u, melted the middle of the stack at 5000 K, held it at 3200 K for 4.5 ps, cooled it to 1400 K in 9 ps and then to 100 K, and relaxed it. r²SCAN at 500 eV (PAW, Γ point, dipole correction) then relaxed it for up to 12 steps, towards 0.12 eV/Å. Atoms tagged 0 stayed where the potentials put them, and those tagged 2 moved as one body. The undoped stacks' and crystalline oxides' values were calculated beforehand in the DFT code, with the same PAW files. A threshold shift is the vacuum step of a blank, which is the same stack with a layer of HfO₂, less this stack's.", "check_against_measurements": "This method missed its check: for six elements, differences between mean shifts were 0.32 V off, where 0.25 was allowed and predicting no change gives 0.44. That supports a large change's direction, and not its size. The other quantities are unchecked. Measured with Al alone, in other stacks: +40 mV for each 10¹⁴/cm² (Suarez-Segovia et al., IEEE Electron Device Letters), and +0.12 V for 0.56 nm of its oxide (Zheng et al., IEEE Transactions on Electron Devices, 2022). No measured shift was compared for Pb.", "limits": "There is no silicon channel, gate metal or fixed charge, and the layer was put at the interface by hand. The potentials have no explicit long-range electrostatics. PET-MAD's energies favour large dipoles more than r²SCAN's do, so it probably exaggerates differences between layers. The slab's free faces can set its gap. The melt's height is fixed by an assumed volume for each oxide, which the added thickness mostly repeats.", "note": "This is one small glass. Its step scatters from glass to glass by 0.6 to 1.2 V, depending on the layer, so only the mean of many is a prediction. A state's shares are as the DFT code divides it among the atoms, and another division would give other shares.", "zero_of_the_shifts": "The blank only adds HfO₂ to HfO₂, which should shift nothing, yet its vacuum step lies 0.26 ± 0.05 V from that of the stack with no layer, for an unknown cause. So the zero of these shifts is unsure by about that much, and those from the blank were mostly more negative than the measured ones. This layer's mean shift is negative from the blank and positive from the stack with no layer, so the calculation doesn't show which way it moves a threshold.", "threshold_shift_of_all_cells_V": {"mean": -0.208, "standard_error": 0.081, "cells": 128, "mean_from_the_stack_with_no_layer": 0.057}, "r2SCAN": {"vacuum_step_hafnia_less_silica_eV": -1.761, "slab_gap_eV": 3.529, "highest_filled_state_shares": {"O": 0.94, "Si": 0.01, "Hf": 0.0, "Al": 0.04, "Pb": 0.01}, "lowest_empty_state_shares": {"O": 0.38, "Si": 0.01, "Hf": 0.09, "Al": 0.02, "Pb": 0.49}, "threshold_shift_V": -0.061, "largest_force_left_eV_per_angstrom": 0.104, "dopants": {"Al": {"effective_coordination_number": 4.01, "oxygen_bond_angstrom": 1.792, "share_of_its_oxygens_on_Si": 0.44, "share_of_its_oxygens_on_Hf": 0.31}, "Pb": {"effective_coordination_number": 2.59, "oxygen_bond_angstrom": 2.317, "share_of_its_oxygens_on_Si": 0.57, "share_of_its_oxygens_on_Hf": 0.29}}, "Si_O_Si_bridges": 43, "oxygens_on_one_Si": 10, "O_O_bonds": 0}, "structure_from_the_learned_potentials": {"cell_angstrom": [10.5, 10.5, 29.0], "elements": "O O Si O O O O O O Si Si Si Si O O Si O Si O O O Si Si O O Si O O Si O O O O Si O Si Si O O Si O O O O O O O O Si O O O Si O O O O Si Si Si Si O Si Si O O O O O Si O O Hf O O Hf O Hf Hf O O O Hf Hf O O Hf O Hf O Hf O O O Hf O Hf O O O O O Hf O O O O O O O O O O O O O O O O Hf O O Hf Hf O O O Hf O O Hf Hf O O O Hf O O Hf Hf O Hf Hf Hf Al O O O O O Al O O O O Al Pb Pb Al O Al Al O", "tags": "1100100101001000111011101110101010011110011010010110010101100001001110102121212121212111222222121111122122221112111121111112112222112222122121221111111111111111111", "positions_angstrom": [[5.784, 3.105, 13.256], [4.602, 8.65, 10.02], [0.344, 5.976, 6.336], [9.718, 9.804, 5.525], [5.053, 2.998, 10.711], [4.152, 6.838, 8.023], [7.251, 0.693, 5.409], [9.562, 4.455, 11.457], [0.529, 8.757, 7.644], [5.566, 9.642, 10.903], [0.458, 9.596, 9.016], [3.5, 6.407, 6.596], [3.068, 5.438, 11.198], [6.832, 5.11, 6.886], [0.654, 3.058, 8.068], [5.507, 4.121, 6.755], [6.714, 10.288, 9.921], [9.47, 8.391, 11.445], [8.057, 5.468, 9.335], [6.113, 8.684, 8.029], [2.91, 2.22, 9.155], [4.104, 3.341, 9.44], [8.308, 5.439, 10.947], [4.323, 5.068, 6.139], [0.459, 7.819, 11.836], [1.907, 8.308, 11.303], [4.35, 9.936, 14.045], [5.189, 3.599, 8.263], [1.27, 2.067, 9.166], [5.562, 2.706, 5.883], [6.953, 4.806, 11.582], [8.28, 10.356, 7.612], [4.533, 0.268, 11.488], [6.818, 10.139, 8.296], [4.544, 0.043, 5.493], [1.849, 2.153, 14.131], [3.564, 10.493, 12.756], [4.372, 5.065, 12.1], [9.678, 9.134, 9.965], [5.759, 1.071, 6.046], [3.595, 9.379, 7.643], [1.642, 4.824, 11.65], [8.145, 1.485, 14.087], [9.48, 6.137, 7.266], [2.746, 1.358, 13.062], [8.721, 3.647, 7.617], [3.735, 7.748, 5.634], [1.743, 9.126, 9.909], [0.486, 8.895, 6.009], [0.72, 2.496, 10.652], [8.573, 6.997, 11.374], [1.92, 6.02, 6.814], [4.563, 8.34, 8.447], [6.16, 8.855, 12.154], [1.916, 9.595, 5.565], [3.332, 4.743, 9.746], [0.292, 7.362, 5.44], [3.938, 6.376, 14.877], [5.579, 3.963, 11.922], [8.717, 0.44, 6.141], [3.476, 9.358, 6.015], [0.119, 4.393, 5.858], [10.071, 3.192, 6.852], [0.497, 3.712, 11.713], [9.642, 1.796, 6.139], [0.574, 0.648, 8.64], [2.857, 7.022, 11.116], [1.025, 1.266, 15.167], [2.465, 9.336, 12.42], [8.234, 5.179, 7.753], [8.996, 9.435, 12.566], [5.866, 0.78, 7.642], [6.632, 5.899, 22.064], [6.059, 2.418, 15.858], [4.884, 7.013, 21.773], [6.632, 6.87, 18.266], [6.631, 4.526, 23.536], [4.804, 4.283, 19.419], [1.385, 3.236, 23.164], [6.722, 8.309, 19.734], [3.134, 4.527, 23.535], [6.669, 0.394, 19.871], [8.384, 8.486, 23.16], [3.033, 1.687, 18.346], [1.386, 9.741, 21.577], [1.397, 0.361, 17.908], [8.266, 4.107, 19.421], [1.383, 2.916, 17.883], [3.132, 5.899, 22.062], [3.133, 9.776, 23.536], [10.133, 0.653, 22.06], [10.133, 4.529, 23.537], [3.134, 2.086, 23.591], [6.634, 7.336, 23.589], [1.37, 9.481, 19.459], [1.385, 4.49, 21.58], [10.168, 6.907, 18.439], [10.127, 3.158, 19.676], [4.932, 5.703, 18.027], [4.757, 0.546, 17.967], [7.567, 4.558, 14.73], [8.382, 4.491, 21.581], [8.384, 3.235, 23.164], [4.884, 5.062, 15.371], [10.134, 2.087, 23.588], [3.132, 7.335, 23.587], [4.884, 1.764, 21.774], [10.134, 7.338, 23.588], [7.602, 10.355, 17.498], [1.282, 8.137, 17.891], [4.983, 8.179, 17.986], [8.382, 9.74, 21.576], [10.002, 0.435, 19.738], [10.112, 8.393, 19.821], [3.126, 8.441, 19.636], [3.093, 0.406, 19.94], [8.383, 7.015, 21.773], [3.1, 5.66, 19.856], [6.628, 5.513, 19.93], [6.54, 1.594, 17.699], [3.278, 7.083, 16.155], [8.468, 2.507, 17.817], [10.269, 1.775, 18.236], [6.633, 0.65, 22.064], [3.114, 3.095, 19.793], [6.45, 3.072, 19.179], [10.133, 9.779, 23.53], [1.384, 8.486, 23.16], [4.883, 9.737, 21.579], [1.385, 1.767, 21.773], [8.288, 9.546, 19.434], [1.403, 4.331, 19.454], [4.884, 4.488, 21.578], [6.634, 2.086, 23.59], [6.634, 9.777, 23.535], [4.884, 8.483, 23.162], [10.253, 5.655, 19.988], [8.383, 1.766, 21.772], [3.133, 0.65, 22.064], [3.194, 7.011, 18.159], [1.383, 7.016, 21.772], [4.938, 9.576, 19.44], [10.132, 5.901, 22.064], [4.884, 3.234, 23.162], [7.131, 2.855, 14.384], [9.417, 9.551, 15.442], [5.291, 7.126, 14.253], [1.326, 5.651, 17.9], [8.468, 5.574, 18.111], [4.259, 3.132, 17.525], [8.466, 10.288, 14.011], [8.59, 8.156, 17.841], [2.856, 3.167, 15.005], [2.694, 5.977, 13.964], [7.054, 9.391, 14.777], [7.936, 8.915, 16.278], [1.14, 4.983, 15.082], [1.155, 9.57, 15.511], [4.509, 3.362, 15.765], [7.063, 7.121, 16.238], [5.699, 8.847, 13.824], [6.544, 5.877, 15.091], [0.768, 3.134, 13.277]]}, "structure_after_r2SCAN": {"cell_angstrom": [10.5, 10.5, 29.0], "elements": "O O Si O O O O O O Si Si Si Si O O Si O Si O O O Si Si O O Si O O Si O O O O Si O Si Si O O Si O O O O O O O O Si O O O Si O O O O Si Si Si Si O Si Si O O O O O Si O O Hf O O Hf O Hf Hf O O O Hf Hf O O Hf O Hf O Hf O O O Hf O Hf O O O O O Hf O O O O O O O O O O O O O O O O Hf O O Hf Hf O O O Hf O O Hf Hf O O O Hf O O Hf Hf O Hf Hf Hf Al O O O O O Al O O O O Al Pb Pb Al O Al Al O", "tags": "1100100101001000111011101110101010011110011010010110010101100001001110102121212121212111222222121111122122221112111121111112112222112222122121221111111111111111111", "positions_angstrom": [[5.688, 3.14, 13.204], [4.584, 8.663, 10.014], [0.344, 5.976, 6.336], [9.718, 9.804, 5.525], [5.02, 2.996, 10.677], [4.152, 6.838, 8.023], [7.251, 0.693, 5.409], [9.488, 4.456, 11.394], [0.529, 8.757, 7.644], [5.536, 9.682, 10.866], [0.458, 9.596, 9.016], [3.5, 6.407, 6.596], [2.998, 5.433, 11.107], [6.832, 5.11, 6.886], [0.654, 3.058, 8.068], [5.507, 4.121, 6.755], [6.708, 10.314, 9.912], [9.446, 8.407, 11.41], [8.02, 5.502, 9.316], [6.113, 8.684, 8.029], [2.904, 2.182, 9.131], [4.077, 3.32, 9.401], [8.254, 5.465, 10.919], [4.323, 5.068, 6.139], [0.435, 7.858, 11.841], [1.887, 8.306, 11.279], [4.3, 10.074, 14.002], [5.189, 3.599, 8.263], [1.266, 2.054, 9.146], [5.562, 2.706, 5.883], [6.89, 4.847, 11.549], [8.28, 10.356, 7.612], [4.494, 0.312, 11.421], [6.818, 10.139, 8.296], [4.544, 0.043, 5.493], [1.757, 2.174, 13.992], [3.515, 10.543, 12.677], [4.309, 5.084, 12.01], [9.664, 9.118, 9.926], [5.759, 1.071, 6.046], [3.595, 9.379, 7.643], [1.561, 4.833, 11.542], [8.114, 1.564, 13.998], [9.48, 6.137, 7.266], [2.628, 1.379, 12.897], [8.721, 3.647, 7.617], [3.735, 7.748, 5.634], [1.734, 9.169, 9.921], [0.486, 8.895, 6.009], [0.68, 2.478, 10.614], [8.555, 7.01, 11.366], [1.92, 6.02, 6.814], [4.563, 8.34, 8.447], [6.125, 8.911, 12.122], [1.916, 9.595, 5.565], [3.274, 4.709, 9.675], [0.292, 7.362, 5.44], [3.824, 6.412, 14.661], [5.521, 3.991, 11.859], [8.717, 0.44, 6.141], [3.476, 9.358, 6.015], [0.119, 4.393, 5.858], [10.071, 3.192, 6.852], [0.42, 3.719, 11.622], [9.642, 1.796, 6.139], [0.574, 0.648, 8.64], [2.792, 7.013, 10.987], [0.956, 1.246, 15.008], [2.503, 9.29, 12.404], [8.234, 5.179, 7.753], [8.962, 9.487, 12.49], [5.866, 0.78, 7.642], [6.441, 5.901, 21.811], [5.969, 2.472, 15.718], [4.692, 7.014, 21.52], [6.447, 6.9, 18.04], [6.44, 4.528, 23.283], [4.627, 4.291, 19.166], [1.194, 3.237, 22.911], [6.54, 8.335, 19.486], [2.943, 4.528, 23.282], [6.491, 0.414, 19.627], [8.193, 8.488, 22.907], [2.864, 1.708, 18.086], [1.195, 9.743, 21.325], [1.234, 0.368, 17.668], [8.114, 4.137, 19.17], [1.2, 2.921, 17.636], [2.941, 5.901, 21.809], [2.942, 9.778, 23.283], [9.942, 0.654, 21.807], [9.942, 4.531, 23.284], [2.943, 2.087, 23.338], [6.443, 7.337, 23.336], [1.193, 9.493, 19.21], [1.194, 4.492, 21.328], [9.995, 6.913, 18.213], [9.96, 3.138, 19.433], [4.759, 5.735, 17.797], [4.6, 0.58, 17.732], [7.486, 4.625, 14.602], [8.191, 4.492, 21.328], [8.193, 3.237, 22.911], [4.774, 5.109, 15.16], [9.942, 2.089, 23.335], [2.942, 7.337, 23.334], [4.692, 1.766, 21.521], [9.942, 7.34, 23.335], [7.529, 10.408, 17.317], [1.108, 8.149, 17.646], [4.791, 8.214, 17.736], [8.191, 9.742, 21.323], [9.833, 0.433, 19.493], [9.957, 8.373, 19.61], [2.946, 8.447, 19.401], [2.913, 0.416, 19.682], [8.192, 7.017, 21.52], [2.915, 5.659, 19.609], [6.452, 5.534, 19.684], [6.405, 1.612, 17.534], [3.095, 7.062, 15.936], [8.302, 2.572, 17.587], [10.086, 1.778, 17.974], [6.442, 0.652, 21.811], [2.935, 3.092, 19.551], [6.288, 3.093, 18.979], [9.942, 9.78, 23.277], [1.194, 8.487, 22.907], [4.692, 9.739, 21.326], [1.194, 1.769, 21.52], [8.131, 9.555, 19.214], [1.22, 4.318, 19.204], [4.693, 4.49, 21.326], [6.443, 2.087, 23.337], [6.443, 9.778, 23.282], [4.693, 8.485, 22.91], [10.039, 5.625, 19.734], [8.192, 1.768, 21.52], [2.942, 0.652, 21.812], [3.012, 7.017, 17.937], [1.192, 7.017, 21.519], [4.747, 9.598, 19.186], [9.941, 5.903, 21.812], [4.693, 3.236, 22.909], [7.077, 2.918, 14.285], [9.346, 9.583, 15.309], [5.17, 7.206, 14.102], [1.146, 5.654, 17.666], [8.284, 5.604, 17.864], [4.097, 3.183, 17.303], [8.406, 10.363, 13.902], [8.446, 8.177, 17.645], [2.767, 3.192, 14.832], [2.6, 6.041, 13.71], [6.977, 9.502, 14.659], [7.844, 8.963, 16.114], [1.036, 5.091, 14.853], [1.078, 9.542, 15.289], [4.422, 3.397, 15.546], [6.931, 7.185, 16.03], [5.606, 8.936, 13.762], [6.428, 5.929, 14.898], [0.665, 3.162, 13.186]]}, "run_times": ["melt and quench of 2 cells with the learned potential PET-MAD, 64 runs (163 atoms): 2,264 to 5,360 s each on 4 vCPUs (AMD EPYC, Intel Xeon).", "r²SCAN relaxation, 128 runs (163 atoms): 98 to 851 s each on 16 vCPUs (AMD EPYC, Intel Xeon).", "HSE06 single point, 4 runs (163 atoms): 408 to 839 s each on 16 vCPUs (AMD EPYC, Intel Xeon)."]}